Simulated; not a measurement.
{"material": "amorphous Si₀.₇Ta₀.₃O₂.₁₅ on AlGaAs₂", "family": "amorphous insulators on silicon, germanium and other cubic channels", "design": {"channel": "AlGaAs2", "host": "Si", "guest": "Ta", "share": 0.3, "nitrogen": 0}, "what": "one periodic stack of amorphous Si₀.₇Ta₀.₃O₂.₁₅ and AlGaAs₂(001), with two interfaces", "formula": "Al24Ga24Ta14As40O111Si32", "method": "A stack is periodic, with two abrupt interfaces on AlGaAs₂(001), and has no native oxide, interlayer, hydrogen or fixed charge. Both of the channel's faces end in Al and Ga. The insulator has just enough extra anions to take the electrons of the faces' cut bonds. The channel is an unstrained, ordered cell of eight atoms, and not a random alloy. The insulator was melted and quenched between the faces by the learned potential PET-MAD, with every mass set to 25 u, under restraints that keep the channel whole, its back bonds free of anions, the anions apart and the film unpolarised. Then r²SCAN relaxed it for up to about eight steps at one k-point, with the channel's inner planes held, and lined up the two sides by the potentials at their atoms. The insulator's edges are medians over 6 cells of the glass alone, which PET-MAD quenched and r²SCAN relaxed. They are from PBE0 with 1/ε∞ of exact exchange, in one snapshot of PET-MAD's zero-point and 300 K vibrations. The channel's edges are HSE06's at r²SCAN's lattice, with the valence edge raised as spin–orbit coupling raises r²SCAN's. The code is our DFT code, but for the channel's lattice and spin–orbit shift and the glass's ε∞, which are VASP's.", "check_against_measurements": {"summary": "This method failed its check, against internal photoemission from one group on 12 channels and photoemission from seven groups on silicon. Between channels, a change in the insulator's conduction edge over the channel's valence edge was 0.68 eV off (root mean square), where 0.5 was allowed and predicting no change gives 0.70. A change of insulator was 0.69 eV off for electrons, against 0.64, and 0.87 for holes, against 0.92. Without silica, both were about twice as far off as predicting no change. Against internal photoemission, the conduction edges of insulators other than silica lay 0.5 eV too low on silicon, on average, and 0.5 eV too high on germanium. Barriers for holes were 0.7 eV too high on average, and Al₂O₃'s and HfO₂'s on silicon 0.9 to 2.3 eV too high. Nine of the alloy channels weren't compared, SiGe among them. The channel's gap, which the barrier for electrons subtracts, is unchecked, as are the density, the permittivity and the bonds.", "properties": {}}, "caveats": ["The potential feels no long-range field, and it sets where the ions near the interface end up, and so the interface's dipole. Melting eight pairs again in r²SCAN moved their mean barriers by up to 0.7 eV, and the standard errors leave that out.", "A stack has a gap if r²SCAN gives it over 0.3 eV at its one k-point. The others are averaged in, and the mean is unsound if they are the majority.", "By our own rule, a cell is partly crystallised if its cations' strongest Bragg peak is over half a perfect crystal's. Glassy ones have 0.15 to 0.4 of it, and some lie between.", "The hybrid's gaps of these glasses can miss those of real films by about 2 eV either way. Silica's is 9.9 eV against a measured 8.9 (Afanas'ev and Stesmans, 2000)."], "this_stack": {"electron_barrier_ev": 0.77, "hole_barrier_ev": 5.528, "r2scan_gap_at_one_k_point_ev": 0.019}, "mean_of_all_stacks": {"electron_barrier_ev": 0.99, "hole_barrier_ev": 5.31, "percent_with_a_gap": 90.0}, "partly_crystallised": false, "strongest_bragg_peak_of_the_cations": 0.193, "mean_atom_of_the_channel_faces": {"bonds_to_insulator_anions": 2.062, "bonds_to_insulator_cations": 0.0, "bonds_along_the_face": 0.0, "share_with_under_four_bonds": 0.188}, "largest_force_left_ev_angstrom": 0.423, "quench_ps": 13.8, "structure_from_learned_potential": {"lattice_angstrom": [[11.347, 0.0, 0.0], [0.0, 11.347, 0.0], [0.0, 0.0, 34.893]], "sites_fractional": [["Al", 0.9807, 0.9973, 0.4007], ["Ga", 0.3061, 0.2708, 0.4092], ["Al", 0.9931, 0.4956, 0.4105], ["Ga", 0.2358, 0.7399, 0.3959], ["Al", 0.5076, 0.9595, 0.4276], ["Ga", 0.7398, 0.2441, 0.3959], ["Al", 0.4913, 0.5128, 0.4189], ["Ga", 0.7019, 0.6982, 0.3943], ["As", 0.1325, 0.3697, 0.372], ["As", 0.3927, 0.1119, 0.3704], ["As", 0.1177, 0.8794, 0.3617], ["As", 0.375, 0.6132, 0.3648], ["As", 0.6063, 0.3764, 0.3657], ["As", 0.8688, 0.1217, 0.3586], ["As", 0.6097, 0.8735, 0.3674], ["As", 0.8728, 0.6097, 0.3638], ["Al", 0.006, 0.2533, 0.326], ["Ga", 0.2559, 0.0076, 0.3265], ["Al", 0.9935, 0.7442, 0.3247], ["Ga", 0.2437, 0.4935, 0.3258], ["Al", 0.4958, 0.2429, 0.3257], ["Ga", 0.7392, 0.99, 0.3241], ["Al", 0.4939, 0.7473, 0.325], ["Ga", 0.7417, 0.4892, 0.3249], ["As", 0.1246, 0.125, 0.2845], ["As", 0.3754, 0.375, 0.2845], ["As", 0.1246, 0.625, 0.2845], ["As", 0.3754, 0.875, 0.2845], ["As", 0.6246, 0.125, 0.2845], ["As", 0.8754, 0.375, 0.2845], ["As", 0.6246, 0.625, 0.2845], ["As", 0.8754, 0.875, 0.2845], ["Al", 0.0, 0.0, 0.2439], ["Ga", 0.25, 0.25, 0.2439], ["Al", 0.0, 0.5, 0.2439], ["Ga", 0.25, 0.75, 0.2439], ["Al", 0.5, 0.0, 0.2439], ["Ga", 0.75, 0.25, 0.2439], ["Al", 0.5, 0.5, 0.2439], ["Ga", 0.75, 0.75, 0.2439], ["As", 0.1246, 0.375, 0.2032], ["As", 0.3754, 0.125, 0.2032], ["As", 0.1246, 0.875, 0.2032], ["As", 0.3754, 0.625, 0.2032], ["As", 0.6246, 0.375, 0.2032], ["As", 0.8754, 0.125, 0.2032], ["As", 0.6246, 0.875, 0.2032], ["As", 0.8754, 0.625, 0.2032], ["Al", 0.0, 0.25, 0.1626], ["Ga", 0.25, 0.0, 0.1626], ["Al", 0.0, 0.75, 0.1626], ["Ga", 0.25, 0.5, 0.1626], ["Al", 0.5, 0.25, 0.1626], ["Ga", 0.75, 0.0, 0.1626], ["Al", 0.5, 0.75, 0.1626], ["Ga", 0.75, 0.5, 0.1626], ["As", 0.1246, 0.125, 0.1219], ["As", 0.3754, 0.375, 0.1219], ["As", 0.1246, 0.625, 0.1219], ["As", 0.3754, 0.875, 0.1219], ["As", 0.6246, 0.125, 0.1219], ["As", 0.8754, 0.375, 0.1219], ["As", 0.6246, 0.625, 0.1219], ["As", 0.8754, 0.875, 0.1219], ["Al", 0.9943, 0.0052, 0.0814], ["Ga", 0.248, 0.2521, 0.0782], ["Al", 0.0057, 0.4984, 0.0773], ["Ga", 0.2417, 0.752, 0.0826], ["Al", 0.501, 0.0075, 0.0806], ["Ga", 0.7454, 0.2515, 0.0811], ["Al", 0.4967, 0.5048, 0.0829], ["Ga", 0.7566, 0.7426, 0.0792], ["As", 0.1225, 0.3644, 0.031], ["As", 0.3912, 0.1463, 0.0383], ["As", 0.1243, 0.8838, 0.0437], ["As", 0.3646, 0.6269, 0.0439], ["As", 0.613, 0.3751, 0.0451], ["As", 0.866, 0.122, 0.0396], ["As", 0.6207, 0.8714, 0.0435], ["As", 0.8953, 0.6328, 0.035], ["Al", 0.961, 0.2468, 0.9911], ["Ga", 0.2786, 0.9929, 0.0091], ["Al", 0.0018, 0.8235, 0.9894], ["Ga", 0.2741, 0.4933, 0.9971], ["Al", 0.4794, 0.2757, 0.9847], ["Ga", 0.7555, 0.9714, 0.0012], ["Al", 0.4637, 0.7802, 0.0064], ["Ga", 0.7723, 0.4722, 0.0126], ["Si", 0.5876, 0.0897, 0.4935], ["O", 0.7676, 0.6234, 0.8662], ["Si", 0.2174, 0.5541, 0.7131], ["Si", 0.1305, 0.94, 0.7805], ["O", 0.2521, 0.8727, 0.7717], ["Si", 0.9696, 0.3694, 0.8829], ["O", 0.3428, 0.8604, 0.6361], ["O", 0.4891, 0.806, 0.6917], ["O", 0.471, 0.7986, 0.5711], ["Si", 0.8952, 0.4962, 0.6445], ["Ta", 0.5888, 0.6674, 0.697], ["Si", 0.6802, 0.4618, 0.7638], ["Si", 0.1623, 0.9586, 0.9355], ["O", 0.384, 0.9809, 0.7164], ["Si", 0.251, 0.5766, 0.8288], ["O", 0.9067, 0.6233, 0.6662], ["O", 0.463, 0.777, 0.7703], ["O", 0.1125, 0.0471, 0.7493], ["O", 0.9455, 0.234, 0.7257], ["O", 0.588, 0.5884, 0.5844], ["O", 0.5959, 0.3112, 0.6524], ["O", 0.1053, 0.0387, 0.8992], ["O", 0.3283, 0.305, 0.547], ["O", 0.0249, 0.8502, 0.7717], ["Ta", 0.3049, 0.0633, 0.4904], ["Si", 0.5047, 0.135, 0.8432], ["O", 0.9699, 0.2309, 0.4889], ["O", 0.599, 0.9583, 0.5123], ["Si", 0.6563, 0.7127, 0.8742], ["O", 0.1406, 0.0648, 0.4999], ["O", 0.5434, 0.154, 0.7982], ["O", 0.6078, 0.7183, 0.5187], ["O", 0.2758, 0.9111, 0.9084], ["O", 0.561, 0.563, 0.6606], ["O", 0.6262, 0.5769, 0.7406], ["O", 0.1387, 0.9759, 0.8248], ["O", 0.2352, 0.2644, 0.6171], ["O", 0.6949, 0.5019, 0.9618], ["O", 0.5714, 0.3915, 0.9128], ["Si", 0.6092, 0.2045, 0.6817], ["O", 0.1436, 0.2949, 0.7697], ["Si", 0.8364, 0.3087, 0.7059], ["O", 0.9161, 0.643, 0.811], ["Ta", 0.3504, 0.8172, 0.7325], ["O", 0.369, 0.078, 0.8444], ["O", 0.6285, 0.2513, 0.9738], ["O", 0.8435, 0.3464, 0.9826], ["Ta", 0.2739, 0.9542, 0.8576], ["O", 0.4396, 0.3969, 0.6057], ["Si", 0.8666, 0.7275, 0.6935], ["Si", 0.3603, 0.8543, 0.5469], ["Ta", 0.4339, 0.9713, 0.6663], ["O", 0.2817, 0.2202, 0.4641], ["Si", 0.5074, 0.2506, 0.7659], ["O", 0.7703, 0.4814, 0.6242], ["O", 0.5869, 0.734, 0.8328], ["O", 0.0978, 0.4122, 0.8985], ["O", 0.6556, 0.3519, 0.5692], ["O", 0.7264, 0.7484, 0.6851], ["O", 0.1899, 0.8614, 0.7], ["O", 0.8842, 0.6952, 0.7375], ["O", 0.9838, 0.2284, 0.8737], ["O", 0.2212, 0.5886, 0.8734], ["O", 0.3462, 0.9939, 0.5396], ["O", 0.3602, 0.9802, 0.4497], ["Si", 0.667, 0.3217, 0.5235], ["Si", 0.0953, 0.699, 0.465], ["Si", 0.225, 0.1862, 0.6545], ["O", 0.866, 0.8758, 0.9819], ["Ta", 0.5459, 0.5468, 0.9469], ["Ta", 0.0181, 0.6835, 0.7725], ["O", 0.7794, 0.2367, 0.4449], ["O", 0.7748, 0.3966, 0.7361], ["O", 0.3578, 0.7964, 0.5053], ["O", 0.4382, 0.4388, 0.976], ["Si", 0.4565, 0.7406, 0.8162], ["O", 0.0936, 0.597, 0.7315], ["O", 0.0176, 0.4983, 0.6201], ["O", 0.725, 0.1892, 0.9062], ["O", 0.2289, 0.4766, 0.5938], ["Si", 0.6291, 0.8314, 0.4909], ["O", 0.0863, 0.8471, 0.9483], ["Si", 0.219, 0.4845, 0.9068], ["O", 0.1158, 0.8947, 0.625], ["O", 0.2219, 0.7523, 0.448], ["O", 0.249, 0.4387, 0.8156], ["O", 0.3698, 0.8799, 0.9882], ["O", 0.9227, 0.4166, 0.4446], ["O", 0.9297, 0.4459, 0.8448], ["Si", 0.2276, 0.8041, 0.6143], ["Ta", 0.3864, 0.3325, 0.4937], ["O", 0.0591, 0.6191, 0.4288], ["O", 0.4551, 0.1518, 0.5006], ["O", 0.384, 0.6192, 0.8181], ["O", 0.5925, 0.0749, 0.4473], ["O", 0.8788, 0.0251, 0.8947], ["O", 0.5339, 0.2107, 0.7219], ["Ta", 0.7249, 0.3219, 0.9376], ["O", 0.696, 0.8411, 0.8896], ["O", 0.2801, 0.4585, 0.7403], ["Si", 0.8667, 0.3158, 0.4709], ["Si", 0.1538, 0.537, 0.6275], ["O", 0.1499, 0.6336, 0.5019], ["O", 0.0493, 0.0893, 0.433], ["O", 0.3392, 0.4097, 0.8969], ["Ta", 0.6042, 0.4399, 0.6115], ["O", 0.5465, 0.3754, 0.5039], ["Si", 0.0174, 0.1007, 0.478], ["O", 0.2253, 0.5383, 0.9489], ["O", 0.18, 0.6783, 0.6279], ["O", 0.997, 0.7903, 0.4782], ["Ta", 0.0761, 0.9338, 0.674], ["Si", 0.5249, 0.6734, 0.5534], ["O", 0.1016, 0.1056, 0.6688], ["Si", 0.2671, 0.3707, 0.7762], ["O", 0.9172, 0.0039, 0.4892], ["O", 0.3711, 0.837, 0.8382], ["O", 0.7497, 0.2031, 0.6928], ["O", 0.4798, 0.2598, 0.8627], ["O", 0.5237, 0.6812, 0.9738], ["O", 0.572, 0.3754, 0.7727], ["O", 0.6718, 0.1802, 0.5161], ["O", 0.4141, 0.6057, 0.4511], ["O", 0.8592, 0.3925, 0.9103], ["O", 0.5566, 0.8314, 0.4514], ["Si", 0.4461, 0.3166, 0.9041], ["Ta", 0.3201, 0.6343, 0.4923], ["O", 0.7877, 0.3737, 0.5057], ["O", 0.9056, 0.3845, 0.6742], ["Ta", 0.7143, 0.0109, 0.903], ["O", 0.1568, 0.6514, 0.8031], ["O", 0.6279, 0.5824, 0.4178], ["O", 0.1951, 0.4998, 0.671], ["O", 0.4144, 0.5977, 0.5369], ["O", 0.3281, 0.0896, 0.6513], ["O", 0.3675, 0.2721, 0.7732], ["O", 0.9339, 0.8533, 0.6834], ["O", 0.6798, 0.0035, 0.9532], ["O", 0.5683, 0.0717, 0.6639], ["O", 0.9751, 0.1739, 0.9472], ["Si", 0.9842, 0.12, 0.9047], ["Si", 0.8899, 0.8793, 0.4681], ["Ta", 0.1033, 0.2007, 0.7293], ["O", 0.5648, 0.6368, 0.9002], ["O", 0.3109, 0.6647, 0.7142], ["O", 0.769, 0.8229, 0.4824], ["O", 0.7396, 0.4995, 0.8033], ["O", 0.5904, 0.0453, 0.8646], ["O", 0.2213, 0.2593, 0.695], ["O", 0.2419, 0.8112, 0.5694], ["Si", 0.8352, 0.5475, 0.8342], ["O", 0.8865, 0.8971, 0.4222], ["Si", 0.3119, 0.3604, 0.5893], ["O", 0.1973, 0.0504, 0.9675], ["O", 0.4189, 0.2312, 0.9392], ["O", 0.4209, 0.3718, 0.4344], ["O", 0.2913, 0.4596, 0.4925]]}, "structure_after_r2scan": {"lattice_angstrom": [[11.347, 0.0, 0.0], [0.0, 11.347, 0.0], [0.0, 0.0, 34.893]], "sites_fractional": [["Al", 0.9835, 0.0044, 0.4024], ["Ga", 0.3124, 0.2792, 0.4085], ["Al", 0.0082, 0.5101, 0.4108], ["Ga", 0.2295, 0.7375, 0.397], ["Al", 0.5335, 0.963, 0.4307], ["Ga", 0.744, 0.2501, 0.3979], ["Al", 0.4962, 0.5258, 0.4182], ["Ga", 0.7092, 0.7052, 0.396], ["As", 0.1362, 0.3741, 0.3725], ["As", 0.3963, 0.1174, 0.3707], ["As", 0.1189, 0.884, 0.3633], ["As", 0.3739, 0.6182, 0.3654], ["As", 0.6106, 0.3801, 0.3666], ["As", 0.869, 0.1255, 0.3602], ["As", 0.614, 0.8764, 0.3685], ["As", 0.8773, 0.6151, 0.3649], ["Al", 0.0069, 0.255, 0.3264], ["Ga", 0.2582, 0.0097, 0.3271], ["Al", 0.9973, 0.7488, 0.325], ["Ga", 0.2469, 0.4959, 0.3254], ["Al", 0.4989, 0.2467, 0.3258], ["Ga", 0.7421, 0.9938, 0.3244], ["Al", 0.4954, 0.7498, 0.3256], ["Ga", 0.7456, 0.4924, 0.3254], ["As", 0.1246, 0.125, 0.2845], ["As", 0.3754, 0.375, 0.2845], ["As", 0.1246, 0.625, 0.2845], ["As", 0.3754, 0.875, 0.2845], ["As", 0.6246, 0.125, 0.2845], ["As", 0.8754, 0.375, 0.2845], ["As", 0.6246, 0.625, 0.2845], ["As", 0.8754, 0.875, 0.2845], ["Al", 0.0, 0.0, 0.2439], ["Ga", 0.25, 0.25, 0.2439], ["Al", 0.0, 0.5, 0.2439], ["Ga", 0.25, 0.75, 0.2439], ["Al", 0.5, 0.0, 0.2439], ["Ga", 0.75, 0.25, 0.2439], ["Al", 0.5, 0.5, 0.2439], ["Ga", 0.75, 0.75, 0.2439], ["As", 0.1246, 0.375, 0.2032], ["As", 0.3754, 0.125, 0.2032], ["As", 0.1246, 0.875, 0.2032], ["As", 0.3754, 0.625, 0.2032], ["As", 0.6246, 0.375, 0.2032], ["As", 0.8754, 0.125, 0.2032], ["As", 0.6246, 0.875, 0.2032], ["As", 0.8754, 0.625, 0.2032], ["Al", 0.0, 0.25, 0.1626], ["Ga", 0.25, 0.0, 0.1626], ["Al", 0.0, 0.75, 0.1626], ["Ga", 0.25, 0.5, 0.1626], ["Al", 0.5, 0.25, 0.1626], ["Ga", 0.75, 0.0, 0.1626], ["Al", 0.5, 0.75, 0.1626], ["Ga", 0.75, 0.5, 0.1626], ["As", 0.1246, 0.125, 0.1219], ["As", 0.3754, 0.375, 0.1219], ["As", 0.1246, 0.625, 0.1219], ["As", 0.3754, 0.875, 0.1219], ["As", 0.6246, 0.125, 0.1219], ["As", 0.8754, 0.375, 0.1219], ["As", 0.6246, 0.625, 0.1219], ["As", 0.8754, 0.875, 0.1219], ["Al", 0.9973, 0.0028, 0.0814], ["Ga", 0.2497, 0.2504, 0.0786], ["Al", 0.0076, 0.4982, 0.0771], ["Ga", 0.2432, 0.7511, 0.0826], ["Al", 0.5032, 0.0046, 0.0806], ["Ga", 0.7477, 0.2488, 0.0819], ["Al", 0.496, 0.5046, 0.0831], ["Ga", 0.7595, 0.7409, 0.08], ["As", 0.1264, 0.3636, 0.0308], ["As", 0.3952, 0.1461, 0.0388], ["As", 0.1292, 0.8837, 0.0429], ["As", 0.3658, 0.6251, 0.0432], ["As", 0.616, 0.3745, 0.0458], ["As", 0.8678, 0.1204, 0.0401], ["As", 0.6236, 0.8665, 0.0438], ["As", 0.8983, 0.6351, 0.0346], ["Al", 0.9644, 0.2473, 0.9929], ["Ga", 0.2849, 0.991, 0.0087], ["Al", 0.0086, 0.8228, 0.9887], ["Ga", 0.2808, 0.4895, 0.9961], ["Al", 0.4878, 0.2736, 0.986], ["Ga", 0.7594, 0.9687, 0.0027], ["Al", 0.4689, 0.7752, 0.0061], ["Ga", 0.7755, 0.4733, 0.0134], ["Si", 0.6076, 0.1051, 0.4944], ["O", 0.7882, 0.6282, 0.864], ["Si", 0.2567, 0.5559, 0.7102], ["Si", 0.1444, 0.9432, 0.7798], ["O", 0.2779, 0.8953, 0.7756], ["Si", 0.9732, 0.3657, 0.8837], ["O", 0.341, 0.8827, 0.6407], ["O", 0.5016, 0.8247, 0.6927], ["O", 0.4643, 0.8116, 0.5763], ["Si", 0.905, 0.5147, 0.6431], ["Ta", 0.5739, 0.6658, 0.7032], ["Si", 0.6907, 0.4625, 0.7646], ["Si", 0.1684, 0.9603, 0.934], ["O", 0.3896, 0.9898, 0.7166], ["Si", 0.2744, 0.563, 0.8265], ["O", 0.8983, 0.6434, 0.6636], ["O", 0.4719, 0.7723, 0.77], ["O", 0.115, 0.0349, 0.7442], ["O", 0.9593, 0.2556, 0.7253], ["O", 0.5882, 0.6048, 0.5893], ["O", 0.6085, 0.3214, 0.6527], ["O", 0.1031, 0.0424, 0.9012], ["O", 0.3479, 0.3118, 0.5454], ["O", 0.0489, 0.8409, 0.7721], ["Ta", 0.3259, 0.0747, 0.4907], ["Si", 0.5169, 0.1233, 0.8427], ["O", 0.9886, 0.2445, 0.4899], ["O", 0.6172, 0.9781, 0.5162], ["Si", 0.6708, 0.708, 0.8731], ["O", 0.1603, 0.0763, 0.4989], ["O", 0.5618, 0.1421, 0.7985], ["O", 0.6204, 0.7428, 0.5274], ["O", 0.2766, 0.9152, 0.9036], ["O", 0.5745, 0.5684, 0.6639], ["O", 0.6111, 0.566, 0.7448], ["O", 0.1433, 0.9808, 0.8241], ["O", 0.2481, 0.2645, 0.6135], ["O", 0.6972, 0.5003, 0.9626], ["O", 0.5781, 0.3838, 0.9131], ["Si", 0.6296, 0.2118, 0.6807], ["O", 0.1723, 0.2731, 0.7649], ["Si", 0.8501, 0.3248, 0.7037], ["O", 0.9544, 0.634, 0.8121], ["Ta", 0.3592, 0.8279, 0.7322], ["O", 0.3849, 0.0599, 0.8404], ["O", 0.6378, 0.2482, 0.976], ["O", 0.8479, 0.3478, 0.9843], ["Ta", 0.286, 0.9386, 0.852], ["O", 0.4484, 0.4047, 0.6065], ["Si", 0.8659, 0.7279, 0.6984], ["Si", 0.3604, 0.8754, 0.5505], ["Ta", 0.4528, 0.9815, 0.6671], ["O", 0.2982, 0.2305, 0.4645], ["Si", 0.534, 0.2449, 0.7673], ["O", 0.7822, 0.4895, 0.6221], ["O", 0.6026, 0.7317, 0.8318], ["O", 0.103, 0.4067, 0.8984], ["O", 0.6613, 0.3704, 0.5682], ["O", 0.7227, 0.741, 0.7002], ["O", 0.2014, 0.8384, 0.7074], ["O", 0.911, 0.6728, 0.7382], ["O", 0.9821, 0.2249, 0.8747], ["O", 0.2376, 0.5729, 0.8707], ["O", 0.3678, 0.0143, 0.541], ["O", 0.3871, 0.9889, 0.4515], ["Si", 0.6833, 0.3394, 0.5227], ["Si", 0.1113, 0.7118, 0.4646], ["Si", 0.243, 0.1937, 0.6526], ["O", 0.8728, 0.8783, 0.9822], ["Ta", 0.551, 0.5432, 0.9457], ["Ta", 0.0484, 0.6757, 0.7711], ["O", 0.8015, 0.2681, 0.4448], ["O", 0.7791, 0.4079, 0.7328], ["O", 0.3535, 0.8112, 0.5101], ["O", 0.4449, 0.4351, 0.9758], ["Si", 0.4722, 0.7267, 0.815], ["O", 0.1356, 0.6048, 0.7292], ["O", 0.033, 0.5211, 0.622], ["O", 0.7291, 0.1834, 0.9085], ["O", 0.2371, 0.4786, 0.5913], ["Si", 0.65, 0.8483, 0.4974], ["O", 0.0965, 0.8465, 0.948], ["Si", 0.228, 0.4739, 0.9053], ["O", 0.1107, 0.8918, 0.6361], ["O", 0.2374, 0.7684, 0.4495], ["O", 0.2612, 0.4284, 0.8108], ["O", 0.3779, 0.8786, 0.9885], ["O", 0.9538, 0.4441, 0.4509], ["O", 0.9351, 0.4385, 0.8451], ["Si", 0.2269, 0.826, 0.618], ["Ta", 0.4034, 0.3465, 0.4915], ["O", 0.0855, 0.6377, 0.4248], ["O", 0.4752, 0.1665, 0.4994], ["O", 0.4111, 0.5988, 0.8177], ["O", 0.6193, 0.0828, 0.4486], ["O", 0.8815, 0.0201, 0.897], ["O", 0.5648, 0.2157, 0.7229], ["Ta", 0.7314, 0.3173, 0.9387], ["O", 0.706, 0.8338, 0.8912], ["O", 0.3063, 0.4508, 0.7369], ["Si", 0.8902, 0.3375, 0.4728], ["Si", 0.1733, 0.5489, 0.6254], ["O", 0.1599, 0.6378, 0.5004], ["O", 0.0564, 0.099, 0.4332], ["O", 0.3448, 0.3931, 0.8965], ["Ta", 0.6125, 0.4516, 0.6121], ["O", 0.5651, 0.3897, 0.5012], ["Si", 0.0348, 0.1135, 0.4786], ["O", 0.2362, 0.5317, 0.9469], ["O", 0.2049, 0.688, 0.6236], ["O", 0.0111, 0.7995, 0.4782], ["Ta", 0.0817, 0.933, 0.6869], ["Si", 0.5275, 0.6916, 0.558], ["O", 0.1292, 0.1016, 0.6699], ["Si", 0.2868, 0.3592, 0.7716], ["O", 0.9385, 0.0162, 0.4931], ["O", 0.3816, 0.8119, 0.8392], ["O", 0.772, 0.2148, 0.689], ["O", 0.4871, 0.2447, 0.8637], ["O", 0.5262, 0.6775, 0.9721], ["O", 0.6048, 0.3612, 0.7801], ["O", 0.6907, 0.1975, 0.5168], ["O", 0.426, 0.6203, 0.4522], ["O", 0.8643, 0.3923, 0.9115], ["O", 0.5839, 0.8407, 0.457], ["Si", 0.4548, 0.3049, 0.9047], ["Ta", 0.3311, 0.6477, 0.4931], ["O", 0.8083, 0.3902, 0.5081], ["O", 0.9189, 0.4055, 0.6735], ["Ta", 0.7187, 0.0029, 0.9051], ["O", 0.1907, 0.6507, 0.8012], ["O", 0.6359, 0.5884, 0.419], ["O", 0.2287, 0.5122, 0.6673], ["O", 0.4261, 0.6135, 0.538], ["O", 0.3594, 0.1141, 0.6545], ["O", 0.3949, 0.2692, 0.772], ["O", 0.935, 0.8562, 0.6929], ["O", 0.6788, 0.997, 0.955], ["O", 0.5908, 0.0792, 0.6645], ["O", 0.9718, 0.1753, 0.9487], ["Si", 0.9831, 0.119, 0.9065], ["Si", 0.9042, 0.8927, 0.4722], ["Ta", 0.1094, 0.1967, 0.7222], ["O", 0.5813, 0.6273, 0.8982], ["O", 0.3629, 0.6582, 0.7122], ["O", 0.7908, 0.8372, 0.4924], ["O", 0.7634, 0.5129, 0.7999], ["O", 0.6008, 0.0355, 0.8654], ["O", 0.2221, 0.2763, 0.6904], ["O", 0.237, 0.8584, 0.5739], ["Si", 0.8564, 0.5501, 0.8326], ["O", 0.8876, 0.9116, 0.4269], ["Si", 0.3242, 0.3649, 0.5873], ["O", 0.21, 0.0492, 0.9661], ["O", 0.431, 0.2229, 0.9407], ["O", 0.4264, 0.3857, 0.4339], ["O", 0.3082, 0.4735, 0.4947]]}, "definitions": "The barrier for holes is the channel's valence edge less the insulator's, and that for electrons is the insulator's conduction edge less the channel's. By our own rule, the glass's valence edge passes over one filled level for every 20 anions, which in oxides usually puts it 0.2 to 0.7 eV under the highest, and with nitrogen can put it further. Its conduction edge passes over up to as many empty levels that are spread over fewer than ten atoms.", "run_times": ["r²SCAN and HSE06 on the channel's crystal in our DFT code (8 atoms): 41 s on 16 vCPUs (AMD EPYC).", "melt, quench and vibrations of the glass with PET-MAD, 6 runs (107 atoms): 2,480 to 3,565 s each on 4 vCPUs (AMD EPYC).", "r²SCAN relaxation of the glass in our DFT code, 6 runs (107 atoms): 156 to 542 s each on 16 vCPUs (Intel Xeon).", "levels of the glass in our DFT code, once with HSE06 and twice with dielectric-dependent PBE0, 6 runs (107 atoms): 221 to 719 s each on 16 vCPUs (AMD EPYC, Intel Xeon).", "melt and quench of the insulator on the channel with PET-MAD, 10 runs (245 atoms): 529 to 1,305 s each on 16 vCPUs (AMD EPYC, Intel Xeon).", "r²SCAN relaxation of the stack in our DFT code, 10 runs (245 atoms): 223 to 1,096 s each on 16 vCPUs (AMD EPYC, Intel Xeon)."]}